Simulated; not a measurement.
{"fragment": "H", "formula": "H", "covered_by": "PhEt*, 3 in the cell, or 1.8 a nm²", "abbreviations": {"PhEt": "ethylbenzene, C8H10"}, "face": "Ru(10-15)", "about": "Part of a network of reactions for the thermal atomic layer deposition of Ru on itself. The slab was cut from the crystal at rev-vdW-DF2's lattice (a = 2.711, c = 4.276 Å), and is 7.2 Å thick, with its lowest 50% of atoms held. It has narrow (0001) terraces, between steps of both close-packed sorts. In rev-vdW-DF2's tests of this slab with Cl, CO and an adatom, a finer k-mesh than the energies' moved an energy of adsorption by up to 0.01 eV (0.6%), a wider cell (where the site was the same) by 0.01 eV (0.6%), and more held layers by 0.13 eV (7.0%), where the percentages are of those energies' mean size.", "method": "Plane-wave PAW DFT in our DFT code. rev-vdW-DF2 made the structures and vibrations, from starts that learned potentials proposed, and r²SCAN+rVV10, optB88-vdW and RPBE are single points on those structures. optB88-vdW is close kin to rev-vdW-DF2, so their agreement shows little. RPBE has no dispersion, so it binds large fragments too weakly, to the slab and to each other. A star marks what is adsorbed. Energies are electronic, with no zero-point energy unless they say so. PET-MAD ran with D3 dispersion. The slab is Ru100, with its lowest 50 atoms held, in a cell of 1.69 nm² by 25 Å, with a dipole correction. Its k-mesh is 2×2 shifted for structures and 2×2 shifted for energies, which are extrapolated from a Gaussian smearing of 0.2 eV. Each energy had a search for lower electronic states. rev-vdW-DF2's also tested for a magnet, and the other methods have spin only where it found one. In a bond or a structure the slab's atoms are marked (s) and the layer's (l), and z is from the slab's highest atom under the layer alone. Atoms count as bonded within 1.22 times the sum of their covalent radii plus 0.1 Å, and hollows of different stacking aren't told apart. Wavenumbers are with the slab held still, so by the reduced mass the stretch of a bond to one of its atoms is too low, by up to about half where that atom is much the lighter. The layer is held still too, so the stretch of a heavy atom's bond to one of its light atoms can be several times too low. The layer's copies are spectators, and whatever the equation names is added to them. Every structure has that same count, which stay whole on the slab but are arranged anew, and its energy is taken against the layer alone, as its own search arranged it, which needn't be the lowest way. What is added can squeeze the spectators into the rest of a small cell, which can cost more than on a wide face at this coverage. Only a metal atom that is added, bare or in a complex, may bond to spectators, and not if one of its ligands is their like. Any other bond to one counts as another species, and so as another step. Whether such a layer would form, or last at a process's temperature, isn't tested here.", "the_layer_alone_in_rev-vdW-DF2": {"copies_by_their_bonds": {"C to 1 Ru (×6)": 2, "C to 1 Ru (×5)": 1}}, "known_errors": ["Against 9 binding energies of H, O and small molecules on Ru, Rh and Ir, derived from measurements, the mean absolute error was 0.33 eV (29% of the mean size) in rev-vdW-DF2, 0.49 (43%) in r²SCAN+rVV10, 0.33 (29%) in optB88-vdW and 0.29 (25%) in RPBE. In rev-vdW-DF2, all of them were too strong. RPBE's error is mostly that of NH₃ and two alkanes, which it binds too weakly or not at all. In rev-vdW-DF2, 7 differences between them of over 0.2 eV (0.61 on average) were 25% off, and 100% had the right sign. So rev-vdW-DF2 missed our pass mark (0.2 eV and 25%, with differences under 50% off and 85% right in sign). Trends between faces are barely tested. No measured case had a halogen, a precursor or a large ligand, or was on Mo or a compound.", "That check is of clean faces. Among spectators only two values were checked, water's binding among O on Ru and CO's barrier to burning among O on Rh (with 0.44 of a layer, against the measured 0.5), and the mean absolute error was 0.18 eV (20% of the mean size) in rev-vdW-DF2, 0.33 (37%) in r²SCAN+rVV10, 0.18 (21%) in optB88-vdW and 0.27 (30%) in RPBE. These are too few for a pass.", "A lower arrangement may exist. A fragment that is no step's reactant has seldom had such a start.", "Of 161 random states and tops on covered faces, a search twice as long from another seed found one lower by over 0.1 eV for 29 (18%), by 1.12 eV at most, and only a higher one for 25. It found one for 1 of the 2 that had none.", "In 14 random cases with no spin in the narrower cells, VASP's r²SCAN+rVV10 gave the saddles' heights over their two ends within 0.008 eV of this program's on average (1.0% of their mean size), and 0.04 eV at worst."], "search": "The learned potential PET-MAD relaxed 56 starts, and then 32 changes to the lowest. Another learned potential relaxed the lowest again. DFT relaxed 4 of the proposed structures.", "reaction": "0.5 H2(g) → H*", "its_energy_eV": {"covered": {"rev-vdW-DF2": -0.64, "r²SCAN+rVV10": -0.76, "optB88-vdW": -0.61, "RPBE": -0.4, "range": "0.36 eV, 60% of their mean size (0.15 eV without RPBE)", "signs": "agree"}, "clean": {"rev-vdW-DF2": -0.64, "r²SCAN+rVV10": -0.76, "optB88-vdW": -0.61, "RPBE": -0.53}}, "rise_from_the_clean_face_eV": {"rev-vdW-DF2": 0.0, "r²SCAN+rVV10": 0.0, "optB88-vdW": 0.0, "RPBE": 0.12, "range": "0.12 eV, of values near zero (0.00 eV without RPBE)", "signs": "too near zero to tell"}, "in_rev-vdW-DF2": {"bonded": "H to 2 Ru", "bonded_on_the_clean_face": "H to 2 Ru", "bonds_to_the_slab_Å": {"H1–Ru(s)": [1.8, 1.81]}, "bader_charge_e": -0.3, "work_function_eV": {"the_layer_alone": 3.6, "with_it": 3.62}, "wavenumbers_cm-1": "251 1089 1230", "to_the_nearest_spectators_Å": ["H1–H(l) 3.04", "H1–H(l) 3.32", "H1–H(l) 3.43"], "structure_Å": "H1 0.00 0.00 1.13; Ru(s) -0.68 1.18 -0.05; Ru(s) 0.63 -1.23 -0.05; H(l) -3.02 -0.01 1.47; H(l) -0.62 3.04 2.30; H(l) -1.30 -3.08 1.93"}, "notes": ["Some of the clean face's values are from a cell of another width."], "run_times": ["a search for a fragment's layers with the learned potential PET-MAD (190 atoms): 4,506 s on 16 vCPUs (AMD EPYC).", "anneals by molecular dynamics, and relaxations with a learned potential, and not DFT (154 atoms): 36 s on one shared H100.", "relaxations with a learned potential, and not DFT, 2 runs (154 to 155 atoms): 2 to 4 s each on one shared H100.", "rev-vdW-DF2 relaxation of a slab in our DFT code, 8 runs (154 to 155 atoms): 412 to 1,296 s each on 16 vCPUs (AMD EPYC, Intel Xeon).", "rev-vdW-DF2 single point on a slab in our DFT code, with a search for lower electronic states, 5 runs (154 to 155 atoms): 62 to 1,096 s each on 16 vCPUs (AMD EPYC, Intel Xeon).", "a search for a fragment's poses with the learned potential PET-MAD (101 atoms): 103 s on 16 vCPUs (AMD EPYC).", "a search for a fragment's poses among spectators with the learned potential PET-MAD (155 atoms): 480 s on 16 vCPUs (AMD EPYC).", "r²SCAN+rVV10 single point on a slab in our DFT code, with a search for lower electronic states, 2 runs (154 to 155 atoms): 310 to 461 s each on 16 vCPUs (AMD EPYC).", "optB88-vdW single point on a slab in our DFT code, with a search for lower electronic states, 2 runs (154 to 155 atoms): 100 to 121 s each on 16 vCPUs (AMD EPYC).", "RPBE single point on a slab in our DFT code, with a search for lower electronic states, 2 runs (154 to 155 atoms): 58 to 196 s each on 16 vCPUs (AMD EPYC, Intel Xeon).", "rev-vdW-DF2 force constants of an adsorbate by finite differences in our DFT code (155 atoms): 188 s on 16 vCPUs (AMD EPYC)."]}